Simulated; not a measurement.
{"formula": "Rb2PtS2", "space_group": "Immm", "property": "surface energy and band edges", "of": {"face": "(0 1 0)", "termination": "S, with Rb2Pt at 1.53 Å beneath it as cut"}, "method": {"name": "r²SCAN+rVV10 on a slab, with HSE06 for the band edges that are marked so", "program": "dft", "known_error": "In our tests on ten faces, ionisation energies were on average 0.4 eV off in HSE06 and 0.8 in r²SCAN, and up to 1.1 and 1.7 too low (MgO), and seven faces' affinities 0.3 and 0.4 eV off on average, and up to 0.9 and 1.2; the surface energy is untested."}, "notes": ["The band edges are the crystal's own, and leave out the face's states in the gap.", "The cut breaks 22.5 Rb–S (3.35 Å) bonds per nm², for the two new faces together.", "The slab is bare and stoichiometric. A learned potential (PET-OMat) chose its cut and starting positions, from which r²SCAN+rVV10 relaxed it, with its middle held. A reconstruction may have been missed.", "The values leave out spin–orbit coupling.", "The remaining notes are on the crystal's structure and ground state.", "The gap in r²SCAN+rVV10 is typically 20 to 30% too narrow, by our tests."], "caution": "The crystal's structure or ground state is in some doubt; see the notes after the results.", "structure": {"cell": {"a": 3.636, "b": 7.253, "c": 9.773}, "sites": [["Rb", "4i", 0, 0, 0.3083], ["Pt", "2b", 0, 0.5, 0.5], ["S", "4g", 0, 0.2106, 0]], "relaxed_in": "r²SCAN+rVV10", "starting_structure": "a measured one from the Crystallography Open Database", "slab": {"atoms": 30, "thickness_A": 21.8, "surface_cell": {"a": 3.64, "b": 9.77, "gamma": 90.0}}}, "values": {"surface_energy_J_per_m2": 0.67, "ionisation_energy_eV": 4.56, "electron_affinity_eV": 3.06, "ionisation_energy_hse06_eV": 5.13, "electron_affinity_hse06_eV": 2.72, "gap_at_face_eV": 0.8, "filled_surface_states_above_valence_top_eV": 0.7, "tensile_surface_stress_averaged_over_directions_N_per_m": -0.3, "outer_atoms_move_out_from_slab_middle_A": {"S": -0.15}}, "ground_state": {"method": "r²SCAN+rVV10", "program": "dft", "energy_above_hull_meV_per_atom": 0, "magnetic_order": "none"}, "notes_on_the_results": {"notes": ["The remaining notes are on the crystal's structure and ground state.", "Learned potentials relaxed some other structures of this formula and put them higher, and DFT didn't calculate them, so one may still be lower."]}, "run_times": {"this_property": ["The learned potential PET-OMat, first guess at the structure, which DFT may not use (5 atoms): 11 s on 4 vCPUs (AMD EPYC).", "The learned potential PET-OMat, screening and relaxations of candidate slabs, 3 runs (at most 128 atoms): from 26 s (1 face) to 82 s (13 faces) on 16 vCPUs (AMD EPYC), summing to 2.2 min.", "r²SCAN+rVV10 relaxation in a fixed cell, 6 runs (cell with vacuum): from 11 s (15 atoms, 15 k-points, 4 steps) to 24 s (30 atoms, 10 k-points, 5 steps) on 16 vCPUs (AMD EPYC), summing to 88 s.", "r²SCAN+rVV10 single point, 3 runs (cell with vacuum): from 9 s (15 atoms, 36 k-points) to 21 s (30 atoms, 24 k-points) on 16 vCPUs, summing to 44 s.", "r²SCAN+rVV10 single point, 10 runs: from 6 s (5 atoms, 90 k-points) to 22 s (20 atoms, 18 k-points, cell with vacuum) on 4 vCPUs (AMD EPYC), summing to 2.2 min.", "r²SCAN+rVV10 single point with band energies, 3 runs (cell with vacuum): from 18 s (25 atoms, 18 k-points, bands at 26 k-points) to 24 s (30 atoms, 24 k-points, bands at 21 k-points) on 16 vCPUs (AMD EPYC), summing to 65 s.", "r²SCAN+rVV10 single point with band energies, 2 runs (5 atoms, bands at 1 k-point): 5 s (81 k-points) and 6 s (135 k-points) on 4 vCPUs (AMD EPYC).", "HSE06 single point with band energies (5 atoms, 135 k-points, bands at 4 k-points): 15 s on 16 vCPUs (AMD EPYC).", "HSE06 single point, 3 runs (cell with vacuum): from 15 s (15 atoms, 8 k-points) to 38 s (20 atoms, 10 k-points) on 16 vCPUs (AMD EPYC), summing to 73 s.", "Together these used 2.0 vCPU-hours.", "These runs were for 3 cuts of its faces together."]}}